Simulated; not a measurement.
{"formula": "La3AlO6", "space_group": "Cmc2_1", "property": "point defect", "of": {"defect": "interstitial H"}, "method": {"name": "DD-RSH-CAM supercell at one k-point, with the atoms held where r²SCAN left them after a search in PBEsol, and corrected for its size", "program": "VASP 6.6.1, with our DFT code for the band gap and the permittivities, and pydefect 0.10.1 for the correction", "known_error": "Hydrogen's levels were 0.13 eV from measured ones on average in eight semiconductors, though in wide gaps it came out deep where a shallow state is also seen."}, "notes": ["Charges from +1 to −1 were calculated, in a supercell of 80 atoms whose images lie 10.9 Å apart. There, at one mean-value k-point, away from Γ, VASP relaxed eleven defect structures with PBEsol, and then, with r²SCAN, the best at each charge that the defect held. A relaxation stops, often at its first step in the second functional, once it is predicted to gain under 4 meV more in the first or 8 meV in the second, and that gain is counted. One that runs out of steps may have up to 50 meV left. The size correction (after Kumagai and Oba) uses a static permittivity of 16.1 to 18.8 by axis.", "VASP then ran DD-RSH-CAM on four of the defect's structures and on the perfect cell, with the atoms held. Those are the states that were stable in r²SCAN or might become so, and the hybrid hasn't tested any other charge. The valence-band top is the perfect cell's highest level, moved by r²SCAN's step from its k-point to the true top, and the gap of 7.2 eV is DD-RSH-CAM's by our DFT code. DD-RSH-CAM's share of exact exchange falls from 100% at short range to 26% at long range, which is the inverse of the crystal's electronic permittivity, and is half way between at 0.3 Å.", "Only its likeliest places were calculated, so a lower one may have been missed. Only the nearest neighbours are listed, so longer bonds may be left out.", "In our tests on nine oxides of Zn, Cd or main-group metals, DD-RSH-CAM's gap was always wider than the measured one, by 0.7 eV on average. So this gap may be too wide, and levels may lie nearer one edge or both than is given.", "The remaining notes are on the crystal's structure and ground state.", "The gap in r²SCAN is typically 20 to 30% too narrow, by our tests."], "caution": "Some of these results are doubtful; see the notes after them.", "structure": {"cell": {"a": 9.367, "b": 11.782, "c": 5.637}, "sites": [["La", "4a", 0, 0.1062, 0], ["La", "8b", 0.1929, 0.3924, 0.0357], ["Al", "4a", 0, 0.307, 0.5763], ["O", "4a", 0, 0.2875, 0.2642], ["O", "4a", 0, 0.4487, 0.6876], ["O", "8b", 0.147, 0.2418, 0.726], ["O", "8b", 0.159, 0.0107, 0.2715]], "relaxed_in": "r²SCAN", "starting_structure": "a calculated one from the Materials Project"}, "values": {"host_band_gap_eV": 7.16, "stable_charges": [1, -1], "transition_levels": [{"charges": "+1/-1", "above_valence_band_eV": 4.79, "below_conduction_band_eV": 2.37}]}, "ground_state": {"method": "r²SCAN", "program": "our DFT code", "energy_above_hull_meV_per_atom": 23, "magnetic_order": "none"}, "notes_on_the_results": {"notes": ["As the Fermi level rises through the gap, the defect's charge goes from +1 to −1. (+1/−1) lies 4.79 eV above the valence-band top and 2.37 eV below the conduction-band bottom. It takes more than one electron at once (negative U), and there the charge 0 lies 1.68 eV higher.", "Counting from the valence-band top, the study from r²SCAN's energies, in HSE06's gap of 5.8 eV, has (+1/−1) at 3.60 eV. That puts (+1/−1) 2.20 eV below HSE06's conduction-band bottom.", "At a charge of +1, it has 1 O at 1.11 Å. At a charge of −1, it has 1 Al at 1.83 Å and 2 La at 2.28 to 2.43 Å.", "Much of the conduction-band bottom lies on La, whose 4f levels r²SCAN misplaces, so the defect's levels are less sure than usual. Not every starting structure settled in the search for a distortion that traps an electron at a charge of +1, so a lower state at a charge of 0 may have been missed."]}, "run_times": {"this_property": ["Our DFT code, r²SCAN DFPT permittivity and Born charges with their ground state (20 atoms, 32 k-points, further k-points of its own for the field's response): 16 s on 16 vCPUs (AMD EPYC).", "Our DFT code, RPA@r²SCAN dielectric matrix at one q-point with its ground state (20 atoms, 2 k-points, 1,298 empty bands, 150 eV screening cutoff): 35 s on 16 vCPUs (AMD EPYC).", "Our DFT code, DD-RSH-CAM single point (20 atoms, 16 k-points): 66 s on 16 vCPUs (AMD EPYC).", "Our DFT code, r²SCAN single point (20 atoms, 32 k-points): 15 s on 4 vCPUs (AMD EPYC).", "Our DFT code, HSE06 single point (20 atoms, 16 k-points): 80 s on 16 vCPUs (AMD EPYC).", "Our DFT code, r²SCAN single point with band energies (20 atoms, 54 k-points, bands at 4 k-points): 22 s on 4 vCPUs (AMD EPYC).", "Our DFT code, r²SCAN DFPT Γ-point phonons, permittivity and Born charges with their ground state (20 atoms, 32 k-points, further k-points of its own for the field's response): 48 s on 16 vCPUs (AMD EPYC).", "pydefect, finite-size charge corrections, 22 runs: 2 to 5 s each on 4 vCPUs (AMD EPYC), summing to 58 s.", "Its runs, timed or not, include those on the perfect crystal, and the semilocal search for the defect's structures."]}}